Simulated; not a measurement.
{"material": "amorphous Lu₀.₈Hf₀.₂O₁.₆ on monolayer WS₂", "family": "amorphous insulators on monolayer channels", "design": {"channel": "WS2", "host": "Lu", "guest": "Hf", "share": 0.2, "nitrogen": 0}, "what": "one cell of amorphous Lu₀.₈Hf₀.₂O₁.₆", "formula": "Hf8Lu32O64", "method": "Quenched from the melt with the learned potential PET-MAD, which also gave the vibrations, and relaxed with its cell in r²SCAN (our DFT code). The gap with vibrations is from one snapshot, so its difference from the gap at rest is noisy. A gap is at Γ. It passes over one filled level for every 20 anions, and up to as many empty ones that are spread over fewer than ten atoms. The optical permittivity is from r²SCAN in VASP.", "check_against_measurements": {"summary": "This method failed its check, against 20 barriers for holes by photoemission on MoS₂ and WS₂ of one or more layers. A change of insulator was 1.31 eV off (root mean square), where 0.5 was allowed and predicting no change gives 1.28. The values were 1.0 eV off, and the worst, one each of TiO₂ and ZnO, 2.5 eV. Three changes of channel on silica were 0.95 eV off, against 0.57. Six conduction edges by internal photoemission were from 0.4 eV too low to 1.4 eV too high. These figures are from before hydrogen was tethered to the anions in the melt. The channel's gap, which the barrier for electrons subtracts, is unchecked, as are the density, the permittivity and the bonds.", "properties": {}}, "caveats": ["By our own rule, a cell is partly crystallised if its cations' strongest Bragg peak is over half a perfect crystal's. Glassy ones have 0.15 to 0.4 of it, and some lie between.", "The hybrid's gaps of these glasses can miss those of real films by about 2 eV either way. Silica's is 9.9 eV against a measured 8.9 (Afanas'ev and Stesmans, 2000)."], "quench_ps": 14.4, "partly_crystallised": false, "density_g_cm3": 8.904, "optical_permittivity_zz": 3.603, "gap_ev": {"r2scan": 3.833, "hse06": 4.975, "dielectric_dependent_pbe0": 5.966, "dielectric_dependent_pbe0_with_vibrations": 5.749}, "cations": {"Hf": {"anions_around": 6.375, "median_bond_angstrom": 2.112}, "Lu": {"anions_around": 6.344, "median_bond_angstrom": 2.24}}, "largest_force_left_ev_angstrom": 0.05, "structure_from_learned_potential": {"lattice_angstrom": [[11.451, 0.0, 0.0], [0.0, 11.451, 0.0], [0.0, 0.0, 11.451]], "sites_fractional": [["Hf", 0.2725, 0.8447, 0.4561], ["Lu", 0.2734, 0.5798, 0.0792], ["O", 0.1947, 0.2262, 0.7613], ["Lu", 0.711, 0.2701, 0.6015], ["O", 0.8317, 0.5734, 0.8386], ["O", 0.0537, 0.5447, 0.5355], ["O", 0.0168, 0.4021, 0.8046], ["Lu", 0.0267, 0.6958, 0.2217], ["O", 0.6423, 0.0685, 0.885], ["Lu", 0.7645, 0.9918, 0.5627], ["Hf", 0.4832, 0.0792, 0.589], ["O", 0.9143, 0.6581, 0.0738], ["Lu", 0.0225, 0.926, 0.4228], ["Lu", 0.4162, 0.376, 0.6001], ["Hf", 0.1919, 0.1394, 0.6066], ["Lu", 0.5983, 0.0243, 0.0699], ["O", 0.0129, 0.6895, 0.7295], ["O", 0.6529, 0.4093, 0.2446], ["O", 0.9203, 0.8408, 0.8936], ["O", 0.8657, 0.1629, 0.6023], ["O", 0.4376, 0.2695, 0.282], ["Lu", 0.8237, 0.0218, 0.9102], ["Lu", 0.8016, 0.735, 0.4433], ["O", 0.7001, 0.8844, 0.4162], ["Lu", 0.7803, 0.7208, 0.9462], ["O", 0.3414, 0.745, 0.6567], ["O", 0.8446, 0.5887, 0.325], ["Lu", 0.2986, 0.1427, 0.3487], ["Lu", 0.9912, 0.2166, 0.7391], ["O", 0.3303, 0.2211, 0.5321], ["O", 0.3569, 0.461, 0.4361], ["O", 0.4, 0.353, 0.9089], ["O", 0.1295, 0.8402, 0.5701], ["O", 0.4426, 0.8056, 0.4449], ["Lu", 0.298, 0.9035, 0.7532], ["O", 0.4093, 0.4569, 0.1537], ["Lu", 0.4355, 0.637, 0.5103], ["Lu", 0.6056, 0.2071, 0.349], ["O", 0.8257, 0.954, 0.7348], ["O", 0.5871, 0.9454, 0.6282], ["O", 0.4515, 0.9234, 0.1274], ["O", 0.6552, 0.8316, 0.2033], ["Lu", 0.1629, 0.4798, 0.4086], ["Lu", 0.5007, 0.1947, 0.8584], ["O", 0.1443, 0.8225, 0.319], ["O", 0.9031, 0.8498, 0.5491], ["O", 0.6477, 0.1262, 0.512], ["Lu", 0.0637, 0.7134, 0.9212], ["O", 0.8857, 0.0559, 0.3774], ["O", 0.4707, 0.0799, 0.4097], ["O", 0.1498, 0.74, 0.0856], ["O", 0.567, 0.5836, 0.386], ["O", 0.9084, 0.8235, 0.3045], ["Lu", 0.9381, 0.525, 0.6774], ["O", 0.6444, 0.0614, 0.2496], ["Lu", 0.5756, 0.8947, 0.8061], ["Lu", 0.529, 0.7501, 0.0759], ["O", 0.5313, 0.2385, 0.6761], ["O", 0.0688, 0.2688, 0.5716], ["O", 0.3143, 0.9576, 0.3193], ["Lu", 0.1718, 0.6565, 0.6317], ["O", 0.2849, 0.4945, 0.685], ["O", 0.5749, 0.3614, 0.474], ["Lu", 0.3967, 0.6357, 0.8028], ["O", 0.8788, 0.1974, 0.8831], ["O", 0.6647, 0.6016, 0.0579], ["O", 0.7996, 0.3976, 0.6972], ["O", 0.2098, 0.2118, 0.1942], ["O", 0.5153, 0.5363, 0.6629], ["Hf", 0.7844, 0.945, 0.2532], ["Lu", 0.2752, 0.8585, 0.1669], ["Lu", 0.3486, 0.284, 0.0984], ["Lu", 0.5422, 0.4593, 0.0102], ["O", 0.0645, 0.039, 0.6922], ["O", 0.6543, 0.8583, 0.9715], ["O", 0.9041, 0.3934, 0.0809], ["O", 0.1299, 0.5317, 0.2307], ["O", 0.3103, 0.9923, 0.5758], ["O", 0.804, 0.3082, 0.4328], ["O", 0.3724, 0.709, 0.18], ["O", 0.6319, 0.6996, 0.8006], ["O", 0.2529, 0.6616, 0.4593], ["Lu", 0.7247, 0.477, 0.4208], ["Hf", 0.9586, 0.2148, 0.4443], ["Hf", 0.6791, 0.5456, 0.7381], ["Lu", 0.0731, 0.3541, 0.1615], ["O", 0.2183, 0.6002, 0.8865], ["O", 0.7661, 0.5927, 0.5774], ["O", 0.0447, 0.3344, 0.3453], ["O", 0.1402, 0.8535, 0.8269], ["O", 0.4174, 0.8168, 0.8688], ["O", 0.4425, 0.6025, 0.9771], ["Lu", 0.7991, 0.5254, 0.1581], ["Hf", 0.4837, 0.4428, 0.3111], ["O", 0.1211, 0.0924, 0.4389], ["O", 0.6525, 0.4155, 0.8695], ["Hf", 0.9889, 0.8747, 0.7172], ["Lu", 0.8476, 0.382, 0.9012], ["Lu", 0.5213, 0.9175, 0.3213], ["Lu", 0.2124, 0.4008, 0.8407], ["O", 0.4248, 0.0471, 0.7705], ["O", 0.8059, 0.006, 0.094], ["O", 0.1999, 0.3983, 0.0326], ["O", 0.4919, 0.1773, 0.0447]]}, "structure_after_r2scan": {"lattice_angstrom": [[11.352, -0.075, -0.135], [-0.075, 11.435, -0.004], [-0.135, -0.004, 11.569]], "sites_fractional": [["Hf", 0.2722, 0.8442, 0.4532], ["Lu", 0.2724, 0.5805, 0.0776], ["O", 0.1989, 0.2255, 0.7601], ["Lu", 0.7116, 0.2706, 0.5997], ["O", 0.8373, 0.5749, 0.8404], ["O", 0.0533, 0.5383, 0.5366], ["O", 0.0169, 0.3977, 0.803], ["Lu", 0.0258, 0.6941, 0.2239], ["O", 0.642, 0.0751, 0.8864], ["Lu", 0.764, 0.9911, 0.5638], ["Hf", 0.4838, 0.0782, 0.5869], ["O", 0.9128, 0.6585, 0.0753], ["Lu", 0.0203, 0.9228, 0.4262], ["Lu", 0.4171, 0.376, 0.5992], ["Hf", 0.1945, 0.1389, 0.6063], ["Lu", 0.5988, 0.0323, 0.0703], ["O", 0.0131, 0.6887, 0.7262], ["O", 0.6498, 0.4133, 0.2431], ["O", 0.921, 0.8396, 0.894], ["O", 0.8671, 0.1628, 0.6016], ["O", 0.433, 0.271, 0.2824], ["Lu", 0.8233, 0.0194, 0.9144], ["Lu", 0.7944, 0.7347, 0.4413], ["O", 0.6954, 0.8857, 0.4142], ["Lu", 0.7793, 0.7196, 0.9469], ["O", 0.3456, 0.7429, 0.658], ["O", 0.8476, 0.5884, 0.3244], ["Lu", 0.294, 0.1415, 0.3479], ["Lu", 0.995, 0.2097, 0.74], ["O", 0.3321, 0.2192, 0.5303], ["O", 0.3574, 0.4614, 0.4368], ["O", 0.3978, 0.3552, 0.9096], ["O", 0.1322, 0.8375, 0.569], ["O", 0.443, 0.8065, 0.4448], ["Lu", 0.2969, 0.9007, 0.7503], ["O", 0.407, 0.4593, 0.1563], ["Lu", 0.4372, 0.6379, 0.5106], ["Lu", 0.6032, 0.2069, 0.3497], ["O", 0.8294, 0.9595, 0.7364], ["O", 0.5884, 0.9459, 0.6306], ["O", 0.447, 0.932, 0.118], ["O", 0.6503, 0.8366, 0.1985], ["Lu", 0.1623, 0.4779, 0.4097], ["Lu", 0.5, 0.1992, 0.8565], ["O", 0.14, 0.8234, 0.319], ["O", 0.8995, 0.8473, 0.5516], ["O", 0.6469, 0.1249, 0.512], ["Lu", 0.0621, 0.7096, 0.9199], ["O", 0.8844, 0.0542, 0.3804], ["O", 0.4689, 0.0795, 0.4081], ["O", 0.1477, 0.7369, 0.086], ["O", 0.571, 0.5857, 0.3901], ["O", 0.9038, 0.8218, 0.3065], ["Lu", 0.9378, 0.5224, 0.6766], ["O", 0.6443, 0.064, 0.2501], ["Lu", 0.5748, 0.8984, 0.8065], ["Lu", 0.5251, 0.7575, 0.0658], ["O", 0.5332, 0.2394, 0.6757], ["O", 0.071, 0.2659, 0.5721], ["O", 0.3139, 0.956, 0.3157], ["Lu", 0.1719, 0.6551, 0.6305], ["O", 0.2866, 0.493, 0.6866], ["O", 0.5762, 0.362, 0.4734], ["Lu", 0.4011, 0.6324, 0.8027], ["O", 0.8855, 0.1942, 0.8842], ["O", 0.6633, 0.607, 0.0595], ["O", 0.7954, 0.3966, 0.7032], ["O", 0.2069, 0.2077, 0.1904], ["O", 0.5167, 0.5359, 0.6632], ["Hf", 0.7831, 0.9466, 0.2534], ["Lu", 0.2727, 0.862, 0.1622], ["Lu", 0.3474, 0.2838, 0.0997], ["Lu", 0.5433, 0.4586, 0.016], ["O", 0.0701, 0.0342, 0.6902], ["O", 0.6615, 0.866, 0.9689], ["O", 0.9005, 0.3928, 0.0816], ["O", 0.1275, 0.5296, 0.2324], ["O", 0.3122, 0.9897, 0.5727], ["O", 0.8042, 0.3069, 0.4323], ["O", 0.3745, 0.7162, 0.1766], ["O", 0.6309, 0.6987, 0.8026], ["O", 0.2516, 0.6604, 0.4587], ["Lu", 0.7296, 0.4765, 0.4208], ["Hf", 0.9586, 0.2126, 0.4448], ["Hf", 0.6804, 0.5443, 0.7411], ["Lu", 0.0713, 0.3521, 0.1615], ["O", 0.2178, 0.5988, 0.8857], ["O", 0.7681, 0.5894, 0.5787], ["O", 0.0477, 0.3284, 0.3444], ["O", 0.1416, 0.8519, 0.8288], ["O", 0.4195, 0.8164, 0.8709], ["O", 0.4408, 0.601, 0.979], ["Lu", 0.7981, 0.5258, 0.158], ["Hf", 0.4836, 0.4443, 0.3129], ["O", 0.1212, 0.0903, 0.4396], ["O", 0.6529, 0.4181, 0.8749], ["Hf", 0.9878, 0.8735, 0.7194], ["Lu", 0.8498, 0.3782, 0.9011], ["Lu", 0.5181, 0.9166, 0.3175], ["Lu", 0.2135, 0.4008, 0.8411], ["O", 0.4244, 0.0472, 0.7683], ["O", 0.8093, 0.0127, 0.0989], ["O", 0.197, 0.3983, 0.0333], ["O", 0.4997, 0.1903, 0.0448]]}, "run_times": ["r²SCAN and HSE06 on the channel in our DFT code, 2 runs (3 to 12 atoms): 22 to 28 s each on 16 vCPUs (AMD EPYC, Intel Xeon).", "melt, quench and vibrations of the glass with PET-MAD, 6 runs (104 atoms): 2,492 to 2,646 s each on 4 vCPUs (AMD EPYC).", "r²SCAN relaxation of the glass in our DFT code, 6 runs (104 atoms): 141 to 782 s each on 16 vCPUs (AMD EPYC, Intel Xeon).", "levels of the glass in our DFT code, once with HSE06 and twice with dielectric-dependent PBE0, 6 runs (104 atoms): 577 to 1,160 s each on 16 vCPUs (AMD EPYC, Intel Xeon).", "melt and quench of the film with PET-MAD, 16 runs (116 atoms): 1,221 to 2,185 s each on 4 vCPUs (AMD EPYC, Intel Xeon).", "relaxation of the sheet on the film with PET-MAD and D3, 16 runs (152 atoms): 418 to 865 s each on 4 vCPUs (AMD EPYC).", "r²SCAN+rVV10 relaxation of the stack in our DFT code, 15 runs (152 atoms): 86 to 176 s each on 16 vCPUs (AMD EPYC).", "r²SCAN+rVV10 relaxation of the stack in our DFT code, with no result as it stopped with an error, 2 runs: 186 to 272 s each on 16 vCPUs (AMD EPYC)."]}